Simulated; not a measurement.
{"formula": "BaZn2As2", "space_group": "Pnma", "property": "point defect", "of": {"defect": "Zn on As's site", "site": ["As", "4c", 0.4788, 0.25, 0.6595]}, "method": {"name": "DD-RSH-CAM supercell at one k-point, with the atoms held where r²SCAN left them after a search in PBEsol, and corrected for its size", "program": "VASP 6.6.1, with our DFT code for the band gap and the permittivities, and pydefect 0.10.1 for the correction", "known_error": "This sort of defect wasn't checked systematically, but donors' levels deeper than 0.1 eV were 0.4 eV from measured ones on average, and anion vacancies' 0.2 eV."}, "notes": ["Those differ slightly, which adds to the error of any difference between the runs, and can by itself fail a check.", "Each charge's spin was chosen at a k-point that splits degenerate levels, and in PBEsol unless another came close there, so a higher one may be the true one. Only the nearest neighbours are listed, so longer bonds may be left out."], "caution": "Some of these results are doubtful; see the notes after them.", "values": {"host_band_gap_eV": 0.75, "stable_charges": [0, -1], "further_charges_may_be_stable": true, "transition_levels": [{"charges": "0/-1", "above_valence_band_eV": null, "below_conduction_band_eV": null}]}, "structure": {"cell": {"a": 10.032, "b": 4.246, "c": 10.874}, "sites": [["Ba", "4c", 0.247, 0.25, 0.3262], ["Zn", "4c", 0.048, 0.25, 0.6172], ["Zn", "4c", 0.099, 0.25, 0.0505], ["As", "4c", 0.3504, 0.25, 0.0399], ["As", "4c", 0.4788, 0.25, 0.6595]], "relaxed_in": "r²SCAN", "starting_structure": "a measured one from the Crystallography Open Database"}, "ground_state": {"method": "r²SCAN", "program": "our DFT code", "energy_above_hull_meV_per_atom": 0, "magnetic_order": "none"}, "notes_on_the_results": {"notes": ["Charges from +3 to −3 were calculated, in a supercell of 60 atoms whose images lie 10.0 Å apart. There, at one mean-value k-point, away from Γ, VASP relaxed 23 defect structures with PBEsol, and then, with r²SCAN, the best at each charge that the defect held. A relaxation stops, often at its first step in the second functional, once it is predicted to gain under 4 meV more in the first or 8 meV in the second, and that gain is counted. One that runs out of steps may have up to 50 meV left. The size correction (after Kumagai and Oba) uses a static permittivity of 19 to 24 by axis, from our DFT code's perturbation theory with r²SCAN. That functional gives this crystal a direct gap of only 0.54 eV, so the permittivity is a rough one, from a coarse k-mesh that avoids the points of high symmetry. Of two sites it is on the one that is lowest at a charge of −3, by 0.16 eV in PBEsol. Its other charges were started only there, and on another site its levels may differ.", "VASP then ran DD-RSH-CAM on six of the defect's structures and on the perfect cell, with the atoms held. Those are the states that were stable in r²SCAN or might become so, and the hybrid hasn't tested any other charge. The valence-band top is the perfect cell's highest level, moved by r²SCAN's step from its k-point to the true top, and the gap of 0.8 eV is DD-RSH-CAM's by our DFT code. DD-RSH-CAM's share of exact exchange falls from 100% at short range to 8% at long range, which is the inverse of the crystal's electronic permittivity, and is half way between at 0.4 Å.", "A carrier is widely spread in the hybrid. In so small a cell its exchange with itself and the size correction then make its level too deep, so that isn't settled. In our tests such acceptors came out 0.15 to 0.35 eV deeper than measured.", "A charge of +1 or +2 isn't counted, since its last carriers may belong to the host, and stay near the defect only in so small a cell. But it may be a real state of the defect.", "As the Fermi level rises through the gap, the defect's charge seems to go from +2 to +1, then 0, then −1. (+2/+1) isn't settled, and came out 0.02 eV above the valence-band top and 0.74 eV below the conduction-band bottom. (+1/0) isn't settled, and came out 0.16 eV above the valence-band top and 0.59 eV below the conduction-band bottom. (0/−1) isn't settled, and came out 0.49 eV above the valence-band top and 0.26 eV below the conduction-band bottom.", "Counting from the valence-band top, the study from r²SCAN's energies, in HSE06's gap of 0.8 eV, has (0/−1) at 0.23 eV. That puts (0/−1) 0.55 eV below HSE06's conduction-band bottom.", "At a charge of −1, it has 4 Zn at 2.43 to 2.49 Å and 2 Ba at 3.48 to 3.53 Å, where As had 4 Zn at 2.53 to 2.58 Å and 2 Ba at 3.48 Å. At a charge of 0, with one unpaired electron and 54% of the atoms' spin on three Zn and two As, it has 4 Zn at 2.44 to 2.54 Å and 2 Ba at 3.54 Å, where As had 4 Zn at 2.53 to 2.58 Å and 2 Ba at 3.48 Å. At a charge of +1, with two unpaired electrons, it has 4 Zn at 2.53 to 2.56 Å and 2 Ba at 3.60 to 3.63 Å, where As had 4 Zn at 2.53 to 2.58 Å and 2 Ba at 3.48 Å. At a charge of +2, with one unpaired electron and 55% of the atoms' spin on three Zn and two As, it has 4 Zn at 2.54 to 2.70 Å and 2 Ba at 3.63 Å, where As had 4 Zn at 2.53 to 2.58 Å and 2 Ba at 3.48 Å.", "At a charge of +3, DD-RSH-CAM leaves a force of 0.7 eV/Å, net of any in the perfect cell, on an atom of a localised state that misses being stable by 0.29 eV, so that state might gain up to some tenths of an eV by relaxing. At a charge of +2 a carrier has a wide orbital, which in so small a cell gains up to 0.13 eV too much by exchange with itself, so it may be bound that much less.", "That near the valence-band top, and at so high a charge, (+2/+1) may not lie in the gap at all, given the error of the correction for the cell's size.", "The remaining notes are on the crystal's structure and ground state.", "Learned potentials relaxed some other structures of this formula and put them higher, and DFT didn't calculate them, so one may still be lower.", "At its size, the gap in r²SCAN is typically 20 to 40% too narrow, by our tests, and can be under half the real one."]}, "run_times": {"this_property": ["Our DFT code, r²SCAN DFPT permittivity and Born charges with their ground state (20 atoms, 84 k-points, further k-points of its own for the field's response): 9.5 min on 16 vCPUs (Intel Xeon).", "Our DFT code, RPA@r²SCAN dielectric matrix at one q-point with its ground state (20 atoms, 2 k-points, 1,932 empty bands, 150 eV screening cutoff): 1.8 min on 16 vCPUs (AMD EPYC).", "Our DFT code, DD-RSH-CAM single point (20 atoms, 32 k-points): 2.1 min on 32 vCPUs (Intel Xeon).", "Our DFT code, r²SCAN single point (20 atoms, 24 k-points): 17 s on 4 vCPUs (Intel Xeon 6975P-C).", "Our DFT code, HSE06 single point (20 atoms, 32 k-points): 1.8 min on 32 vCPUs (AMD EPYC).", "Our DFT code, r²SCAN single point with band energies (20 atoms, 63 k-points, bands at 4 k-points): 18 s on 4 vCPUs (AMD EPYC 9R45).", "Our DFT code, r²SCAN DFPT permittivity and Born charges with their ground state (20 atoms, 20 k-points): 46 s on one H100 GPU.", "Our DFT code, r²SCAN DFPT Γ-point phonons with their ground state (20 atoms, 20 k-points): 24 min on 16 vCPUs (AMD EPYC).", "pydefect, finite-size charge corrections, 32 runs: 2 to 3 s each on 4 vCPUs, summing to 73 s.", "Its runs, timed or not, include those on the perfect crystal, and the semilocal search for the defect's structures."]}}